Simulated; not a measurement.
{"formula": "Bi2MgF12", "space_group": "P-1", "property": "quasiparticle band gap", "method": {"name": "G₀W₀ from r²SCAN, without phonons or spin–orbit coupling, but for the values that name the coupling", "program": "dft", "known_error": "In our tests on nine simple compounds of Tl, Pb or Bi, G₀W₀ from r²SCAN was 0.3 eV too wide on average with spin–orbit coupling."}, "notes": ["For the gap with spin–orbit coupling, each band edge is moved as the coupling moves it in r²SCAN.", "Excitons absorb light below this gap: in our calculations on halides by 0.1 eV in a network with a narrow gap, as in PbI₂, and by 0.5 to 2.3 eV where the gap is wide or the complexes are separate, as in NaCl, LiF and Cs₂TiBr₆.", "The DFT code gives the quasiparticle levels, and our own scripts extrapolate them in plane waves and k-points and interpolate them onto a denser mesh of k-points.", "Coordinates of k are in the reciprocal axes of the conventional cell."], "caution": "Some of these results are doubtful; see the notes after them.", "structure": {"cell": {"a": 4.993, "b": 5.431, "c": 8.578, "alpha": 74.06, "beta": 89.55, "gamma": 63.44}, "sites": [["Bi", "2i", 0.2657, 0.5171, 0.7271], ["Mg", "1a", 0, 0, 0], ["F", "2i", -0.0012, 0.7433, 0.8737], ["F", "2i", 0.0507, 0.2481, 0.4617], ["F", "2i", 0.0633, 0.2571, 0.8044], ["F", "2i", 0.4433, 0.7539, 0.0599], ["F", "2i", 0.4455, 0.7507, 0.3805], ["F", "2i", 0.4688, 0.759, 0.7126]], "relaxed_in": "r²SCAN+rVV10", "starting_structure": "a guess, made by putting other elements into another crystal's structure, and relaxing or resizing it with learned potentials"}, "values": {"band_gap_eV": 6.29, "gap_type": "direct, or nearly so", "valence_top_at": "Γ", "conduction_bottom_at": "Γ", "least_direct_gap_eV": 6.29, "numerical_error_eV": 0.08, "quasiparticle_weight_at_valence_top": 0.73, "quasiparticle_weight_at_conduction_bottom": 0.82, "gap_between_the_same_states_in_r²SCAN_eV": 3.18, "gap_between_the_same_states_with_bare_exchange_eV": 14.0, "band_gap_with_spin_orbit_eV": 6.32, "least_direct_gap_with_spin_orbit_eV": 6.32}, "ground_state": {"method": "r²SCAN+rVV10", "program": "dft", "energy_above_hull_meV_per_atom": 0, "band_gap_eV": 3.15, "band_gap_with_spin_orbit_eV": 3.19, "magnetic_order": "none"}, "notes_on_the_results": {"notes": ["G₀W₀ starts from r²SCAN without rVV10, whose gap on this structure is 3.17 eV.", "Other k-points, in another valley or along a flat band, lie so near an edge in energy that whether the gap is direct is too close to tell. Taken at face value, the valence band is about as high at the zone-boundary point k = (0, 0, 0.5) as at Γ.", "On 32 k-points, with the screening and the empty bands cut off at 100 eV, G₀W₀'s gap is an unconverged 6.10 eV. Extrapolating the mesh, from 18 and 32 points, changes that by −0.01 eV. Extrapolating the basis, by runs with harder PAW files and cutoffs of up to 260 eV on a coarser mesh, and by a remainder that is fitted to higher cutoffs in small cells, changes it by +0.20 eV. The numerical error is about ±0.08 eV, mostly from the basis.", "The remaining notes are on the crystal's structure and ground state.", "Learned potentials relaxed some other structures of this formula and put them higher, and DFT didn't calculate them, so one may still be lower."]}, "run_times": {"this_property": ["G₀W₀@r²SCAN quasiparticle energies with their ground state, 3 runs (15 atoms): from 22 s (18 k-points, 512 bands, 100 eV screening cutoff) to 48 s (4 k-points, 1,957 bands, 260 eV screening cutoff) on 16 vCPUs (Intel Xeon), summing to 1.9 min.", "G₀W₀@r²SCAN quasiparticle energies with their ground state, 3 runs (15 atoms, 4 k-points): from 13 s (512 bands, 100 eV screening cutoff) to 53 s (1,024 bands, 165 eV screening cutoff) on 4 vCPUs (Intel Xeon), summing to 93 s.", "r²SCAN+rVV10 single point with band energies (15 atoms, 60 k-points, bands at 19 k-points): 7 s on 16 vCPUs (Intel Xeon).", "r²SCAN single point (15 atoms, 60 k-points): 12 s on 4 vCPUs (AMD EPYC).", "r²SCAN single point (15 atoms, 224 k-points): 12 s on 16 vCPUs (AMD EPYC).", "r²SCAN single point with band energies (15 atoms, 60 k-points, bands at 192 k-points): 10 s on 16 vCPUs (AMD EPYC).", "r²SCAN single point with band energies (15 atoms, 60 k-points, bands at 7 k-points): 11 s on 4 vCPUs (AMD EPYC).", "r²SCAN+SOC single point with band energies (15 atoms, 60 k-points, with a search for the band edges over many further k-points): 12 s on 16 vCPUs (AMD EPYC).", "Together these used 48 vCPU-minutes."]}}